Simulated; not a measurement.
{"formula": "GaAl3O6", "space_group": "P-1", "property": "point defect", "of": {"defect": "Mg on Al's site", "site": ["Al", "2i", 0.3173, 0.0799, 0.6822]}, "method": {"name": "HSE06 supercell at one k-point, with the atoms relaxed from where r²SCAN left them after a search in PBEsol, and corrected for its size, with r²SCAN's changes of energy in a larger supercell of 240 atoms", "program": "VASP 6.6.1, with our DFT code for the band gap and the permittivities, and pydefect 0.10.1 for the correction", "known_error": "Only two deep acceptors' levels were checked, which were 0.06 and 0.13 eV deeper than measured; it binds localised holes less deeply than our study in r²SCAN, by up to 2 eV in the widest gaps; those tests had no larger supercell and no relaxation in the hybrid."}, "notes": ["Only the nearest neighbours are listed, so longer bonds may be left out. An element's sites are numbered in the order in which the structure lists them.", "The remaining notes are on the crystal's structure and ground state.", "The gap in r²SCAN is typically 20 to 30% too narrow, by our tests."], "caution": "Some of these results are doubtful; see the notes after them.", "values": {"host_band_gap_eV": 5.8, "stable_charges": [0, -1], "further_charges_may_be_stable": true, "transition_levels": [{"charges": "0/-1", "above_valence_band_eV": 0.69, "below_conduction_band_eV": 5.11}], "capture_of_a_carrier": {"charge_before": 0, "captures": "electron", "zero_phonon_line_eV": 5.11, "relaxation_energy_eV": 1.33, "mean_phonon_energy_meV": 68, "huang_rhys_factor": 19.7, "classical_barrier_to_nonradiative_capture_eV": 2.68, "emission_peak_if_radiative_eV": 3.78, "emission_width_at_300_K_eV": 0.76}}, "structure": {"cell": {"a": 5.67, "b": 5.864, "c": 6.13, "alpha": 76.17, "beta": 76.28, "gamma": 89.99}, "sites": [["Ga", "2i", 0.2041, 0.2051, 0.181], ["Al", "2i", 0.2035, 0.7043, 0.1822], ["Al", "2i", 0.3173, 0.0799, 0.6822], ["Al", "2i", 0.3179, 0.579, 0.6813], ["O", "2i", 0.1093, 0.3299, 0.6803], ["O", "2i", 0.1165, 0.8329, 0.6678], ["O", "2i", 0.2577, 0.5078, 0.003], ["O", "2i", 0.2586, 0.9907, 0.0034], ["O", "2i", 0.433, 0.6613, 0.3453], ["O", "2i", 0.4389, 0.1643, 0.3518]], "relaxed_in": "r²SCAN", "starting_structure": "an ordered model of a disordered alloy, made by putting other elements into a structure from the Materials Project or the Crystallography Open Database and relaxing it with the learned potential PET-OMat"}, "ground_state": {"method": "r²SCAN", "program": "our DFT code", "energy_above_hull_meV_per_atom": 12, "magnetic_order": "none"}, "notes_on_the_results": {"notes": ["Charges from +1 to −1 were calculated, in a supercell of 120 atoms whose images lie 10.2 Å apart. There, at one mean-value k-point, away from Γ, VASP relaxed 69 defect structures with PBEsol, and then, with r²SCAN, the best at each charge that the defect held. A relaxation stops, often at its first step in the second functional, once it is predicted to gain under 4 meV more in the first or 8 meV in the second, and that gain is counted. One that runs out of steps may have up to 50 meV left. The size correction (after Kumagai and Oba) uses a static permittivity of 8.2 to 9.6 by axis. Each of three sites of Al had its own search through the charges. The numbers here are for the site Al2, on which the defect costs least in r²SCAN, to within 0.05 eV, at a charge of 0.", "VASP then relaxed the perfect cell and four of the defect's structures in HSE06, on the same lattice. The perfect cell's atoms moved by up to 0.01 Å, which gained 0.03 eV, and the defect's structures were given the same moves beforehand. The valence-band top is the perfect cell's highest level, moved by r²SCAN's step from its k-point to the true top. The gap of 5.80 eV is HSE06's by our DFT code on r²SCAN's structure, plus the 0.04 eV by which relaxing widened it at the cell's k-point.", "With r²SCAN, VASP also relaxed the states that are stable or nearly so in a larger supercell, of 240 atoms whose images lie 14.1 Å apart, and corrected them likewise. That changed their energies by 0.00 eV at 0 and −0.01 eV at −1. HSE06 wasn't run in that cell, and its energies at those charges are given the same changes.", "As the Fermi level rises through the gap, the defect's charge goes from 0 to −1. (0/−1) lies 0.69 eV above the valence-band top and 5.11 eV below the conduction-band bottom. No positive state was found to be stable in the gap (but no starting structure put a second hole into the first one's distortion).", "Counting from the valence-band top, the study from r²SCAN's energies, in HSE06's gap of 5.76 eV on r²SCAN's structure, has (0/−1) at 1.40 eV. That study's energy at a charge of 0 isn't plain r²SCAN's, whose self-interaction tends to spread a carrier. The trapped hole's energy is taken from its orbital, as calculated in the same structure without that carrier.", "At a charge of −1, it has 6 O at 1.96 to 2.15 Å, where Al had 6 O at 1.86 to 2.03 Å. At a charge of 0, with one unpaired electron and 76% of the atoms' spin on one O, it has 6 O at 1.95 to 2.12 Å, where Al had 6 O at 1.86 to 2.03 Å.", "At a charge of +1 it can rearrange, but the best such structure that was found misses being stable by 0.19 eV where it comes nearest: it has 6 O at 1.88 to 2.18 Å, where Al had 6 O at 1.86 to 2.03 Å, and one O atom has moved 1.1 Å off its site.", "The defect's own relaxation in HSE06 gained 0.08 eV at +1, 0.02 eV at 0 and 0.01 eV at −1. With self-interaction taken out, the study in r²SCAN traps a hole 1.40 eV from the valence-band top, at a charge of 0. Methods can differ by half an eV or more on such a carrier, even on one structure.", "At a charge of 0 the defect can capture an electron from the conduction-band bottom, which frees 5.11 eV. The atoms then move, by 2.1 amu^½ Å in mass-weighted distance, and give 1.33 eV to phonons, so the emission peaks at 3.78 eV. Of that relaxation, 0.37 eV is the correction for the cell's size, mostly for the ions' polarisation beyond it. The motion and its forces are only those within the cell. By the forces that set off that motion, the phonons' mean energy is 68 meV, and so the Huang–Rhys factor is 20. That makes the band 0.71 eV wide at half its height in the cold, and 0.76 eV at 300 K. The two states' parabolas cross 2.7 eV up, which is the classical barrier to capture without light. Any error in HSE06's gap passes into these energies. Stiff modes rule the phonons' mean energy, so the Huang–Rhys factor is a lower bound. In our one test, HSE06 put the emission of C in GaN 0.6 eV too low.", "The levels on the other sites are only for information, and are from r²SCAN's energies in the first supercell, counted from HSE06's valence-band top. On Al3 it costs 0.03 eV more in mid-gap, and has (0/−1) at 1.43 eV. On Al1 it costs 0.49 eV more in mid-gap, and has (0/−1) at 1.65 eV.", "HSE06 often makes so wide a gap too narrow, by a few tenths of an eV or, in the widest, by over 2 eV, so levels may lie further from one edge or both than is given, and one just inside the true gap may be missed."]}, "run_times": {"this_property": ["Our DFT code, r²SCAN single point (20 atoms, 48 k-points): 9 s on 4 vCPUs (Intel Xeon 6975P-C).", "Our DFT code, HSE06 single point with band energies (20 atoms, 36 k-points, bands at 6 k-points): 82 s on 16 vCPUs (AMD EPYC).", "Our DFT code, r²SCAN single point with band energies (20 atoms, 100 k-points, bands at 4 k-points): 10 s on 4 vCPUs (AMD EPYC 9R45).", "Our DFT code, r²SCAN DFPT Γ-point phonons, permittivity and Born charges with their ground state (20 atoms, 48 k-points, further k-points of its own for the field's response): 4 s on one H100 GPU.", "pydefect, finite-size charge corrections, 98 runs: 2 to 6 s each on 4 vCPUs, summing to 4.7 min.", "Its runs, timed or not, include those on the perfect crystal, and the semilocal search for the defect's structures."]}}